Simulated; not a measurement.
{"formula": "Li4CrNbW2O12", "space_group": "P1", "property": "effective masses", "method": {"name": "r²SCAN+U without spin–orbit coupling or phonons, as the bare bands' conductivity masses, averaged over each edge's carriers at 300 K", "program": "The DFT code and BoltzTraP2 26.3.1"}, "notes": ["A carrier's mass is the harmonic mean over directions.", "The distance to the next band is the least at one k-point, among the states within 0.1 eV of the edge.", "Spin–orbit coupling on its heavy atoms can change the masses markedly.", "The moments are held in their order, which a real crystal may have lost at 300 K. Another order, even of nearly the same energy, can halve or double a heavy mass.", "Values are capped at 50 mₑ. A heavier mass is only rough, and the interpolation's noise can make it far too light.", "The calculated cell is nearly 4 copies of a smaller one. That folds the bands, so the next band can be the same one, brought from another wavevector.", "These masses can depend strongly on the U, and with the same U two codes differed by a quarter in one of our tests. Real carriers in such a crystal may hop as small polarons, which are left out.", "The remaining notes are on the crystal's structure and ground state.", "In our tests on oxides, the gap in r²SCAN with a U missed measured ones by 0.5 eV on average, and was about as often too wide as too narrow.", "r²SCAN+U can choose the wrong magnetic order, or give one to a crystal that really has none."], "caution": "Some of these results are doubtful; see the notes after them.", "structure": {"cell": {"a": 5.072, "b": 5.401, "c": 7.407, "alpha": 94.66, "beta": 90.03, "gamma": 90.26}, "sites": [["Li", "1a", 0, 0, 0], ["Li", "1a", 0.0079, -0.009, 0.4712], ["Li", "1a", 0.4985, 0.5322, 0.994], ["Li", "1a", 0.5053, 0.6504, 0.3998], ["Cr", "1a", 0.0044, 0.5917, 0.1905], ["Nb", "1a", 0.5049, 0.0666, 0.7119], ["W", "1a", 0.5131, 0.1026, 0.2098], ["W", "1a", 0.9963, 0.5601, 0.6902], ["O", "1a", 0.1202, 0.6039, 0.9289], ["O", "1a", 0.1801, 0.2804, 0.6241], ["O", "1a", 0.2072, 0.9051, 0.2481], ["O", "1a", 0.3085, 0.7833, 0.6231], ["O", "1a", 0.3218, 0.4011, 0.2429], ["O", "1a", 0.371, 0.0994, 0.9455], ["O", "1a", 0.6313, 0.0958, 0.4444], ["O", "1a", 0.6848, 0.4164, 0.7546], ["O", "1a", 0.6939, 0.7988, 0.134], ["O", "1a", 0.8011, 0.2832, 0.1267], ["O", "1a", 0.8234, 0.9094, 0.7531], ["O", "1a", 0.8867, 0.6125, 0.4502]], "relaxed_in": "r²SCAN+U (U = 1 eV on Cr and 3 eV on W)", "starting_structure": "a calculated one from the Alexandria database"}, "values": {"electron_mass_mₑ": 1.8, "electron_masses_by_direction_mₑ": {"at 7° from b": 0.86, "at 8° from the normal to the bc plane": 2.9, "at 5° from the normal to the ab plane": 5.2}, "electron_density_of_states_mass_mₑ": 3.9, "effective_density_of_conduction_states_at_300_K_per_cm3": 1.9e+20, "distance_to_the_next_conduction_band_of_its_spin_eV": 0.01, "hole_mass_mₑ": 8.5, "hole_masses_by_direction_mₑ": {"at 9° from b": 4.2, "at 9° from a": 9.3, "normal to the ab plane": "over 50"}, "hole_density_of_states_mass_mₑ": 10, "effective_density_of_valence_states_at_300_K_per_cm3": 8.1e+20, "distance_to_the_next_valence_band_of_its_spin_eV": 0.04}, "ground_state": {"method": "r²SCAN+U", "program": "dft", "energy_above_hull_meV_per_atom": 27, "magnetic_order": "antiferromagnetic"}, "notes_on_the_results": {"notes": ["Holes: 4.19 mₑ at 9° from b, 9.29 at 9° from a and 210 normal to the ab plane, with a harmonic mean of 8.55. Their density-of-states mass, with all bands and valleys, is 10.2 mₑ. At the edge's own wavevector, the next band of its spin lies 0.15 eV lower. Among the states within 0.1 eV of the edge, that vertical distance falls to about 0.04 eV."], "on_the_method": {"known_error": "We have no test on magnets or on bands as narrow as its holes', whose masses depend strongly on the functional and the U, and whose real carriers often hop as small polarons."}}, "run_times": {"this_property": ["r²SCAN+U single point with band energies, 6 runs (40 atoms, 96 k-points, spin-polarised): from 78 s (bands at 1 k-point) to 9.8 min (bands at 320 k-points) on 16 vCPUs (Intel Xeon), summing to 38 min.", "BoltzTraP2, band interpolation and Boltzmann transport (40 atoms, 14 bands, 605 irreducible k-points): 8 s on 4 vCPUs (Intel Xeon).", "Together these used 10 vCPU-hours."]}}